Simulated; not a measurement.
{"formula": "TlBa2NbO6", "space_group": "I4/m", "property": "lattice thermal conductivity", "of": {"temperature_K": 300}, "method": {"name": "the phonons' Boltzmann equation by relaxation times, with three-phonon and isotope scattering, and wave-like tunnelling between branches, on forces from r²SCAN", "program": "The DFT code and phono3py 4.13, with our own scripts for the force constants", "known_error": "In our tests near 300 K, some in PBEsol, crystals that were too anharmonic for this method or had imaginary modes came out at 0.3 to 4 times the measured value."}, "notes": ["The crystal is taken as perfectly ordered, and any mixing of its elements on one kind of site, as in a solid solution, would usually lower the conductivity, and greatly if their masses differ widely.", "An element's sites are numbered in the order in which the structure lists them.", "Wavevectors q are in the reciprocal axes of the conventional cell.", "The vibrations are calculated without spin–orbit coupling, which can shift them with such heavy atoms.", "The remaining notes are on the crystal's structure and ground state.", "The gap in r²SCAN is typically 20 to 30% too narrow, by our tests."], "caution": "Some of these results are doubtful; see the notes after them.", "values": {"conductivity_W_per_m_K": null}, "structure": {"cell": {"a": 5.939, "c": 8.48}, "sites": [["Tl", "2a", 0, 0, 0], ["Ba", "4d", 0, 0.5, 0.25], ["Nb", "2b", 0, 0, 0.5], ["O", "4e", 0, 0, 0.2655], ["O", "8h", 0.2343, 0.2963, 0]], "relaxed_in": "r²SCAN", "starting_structure": "a calculated one from the Alexandria database"}, "ground_state": {"method": "r²SCAN", "program": "dft", "energy_above_hull_meV_per_atom": 0, "magnetic_order": "none"}, "notes_on_the_results": {"notes": ["The conductivity isn't settled, since the fitted force constants give imaginary phonons, among them one of 14i cm⁻¹ at q = (1/12, 1/12, 0) (in the Brillouin zone of I4/m), with 64% of its kinetic energy on O (33% on O1 and 31% on O2), 21% on Ba and 10% on Tl, so the crystal may be unstable at 0 K in this method, though the error from the fit or the k-points can be as large in a soft mode.", "With the imaginary modes simply left out, phono3py gives 1.5 W/(m K) at 300 K, as a mean over directions, with principal values from 1.5 to 1.6. That is by relaxation times and tunnelling, and without four-phonon scattering. It may be far off, and counts as no value. In our test in DFT, five real crystals with modes of up to 110i cm⁻¹ came out at 0.3 to 1.9 times their measured conductivities.", "A separate calculation of its harmonic spectrum, by frozen waves, found no imaginary mode at its own wavevectors."]}, "run_times": {"this_property": ["Drawing of randomly displaced supercells: 2 s on 4 vCPUs (AMD EPYC).", "r²SCAN single point, 116 runs: from 7 s (30 atoms, 4 k-points) to 34 s (30 atoms, 18 k-points) on 4 vCPUs (Intel Xeon), summing to 32 min.", "r²SCAN single point, 16 runs (50 atoms): from 7 s to 24 s (both of those: 2×2×2 k-mesh) on 16 vCPUs, summing to 2.7 min.", "r²SCAN DFPT permittivity and Born charges with their ground state (10 atoms, 5×5×5 k-mesh, further k-points of its own for the field's response): 18 s on 16 vCPUs (Intel Xeon).", "phono3py, harmonic phonons, after a fit of force constants to given forces (10 atoms, 810 q-points): 38 s on 16 vCPUs (AMD EPYC).", "phono3py, phonon Boltzmann transport by relaxation times with three-phonon scattering, after a fit of force constants to given forces (10 atoms, 810 q-points): 2.1 min on 16 vCPUs (AMD EPYC).", "Together these used 3.6 vCPU-hours."]}}